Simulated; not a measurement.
{"formula": "Sr2ZnO3", "space_group": "Pnma", "property": "point defect", "of": {"defect": "interstitial Sr"}, "method": {"name": "r²SCAN supercell at one k-point, searched from several starting structures in PBEsol, corrected for its size, and set against HSE06's band edges", "program": "VASP 6.6.1, with our DFT code for the band edges and the permittivity, and pydefect 0.10.1 for the correction", "known_error": "This sort of defect wasn't checked systematically, but donors' levels deeper than 0.1 eV were 0.4 eV from measured ones on average, and anion vacancies' 0.6 eV; formation energies were 0.5 eV off for Schottky and Frenkel pairs, nearly all in halides, and a like calculation of neutral oxygen vacancies was 0.8 eV off."}, "notes": ["Charges from +2 to 0 were calculated, in a supercell of 96 atoms whose images lie 10.0 Å apart. There, at one mean-value k-point, away from Γ, VASP relaxed six defect structures with PBEsol, and then, with r²SCAN, the best at each charge that the defect held. A relaxation stops, often at its first step in the second functional, once it is predicted to gain under 4 meV more in the first or 8 meV in the second, and that gain is counted. One that runs out of steps may have up to 50 meV left. The size correction (after Kumagai and Oba) uses a static permittivity of 12.6 to 13.7 by axis.", "Only its likeliest places were calculated, so a lower one may have been missed. Only the nearest neighbours are listed, so longer bonds may be left out. HSE06 often makes so wide a gap too narrow, by a few tenths of an eV or, in the widest, by over 2 eV, so levels may lie further from one edge or both than is given, and one just inside the true gap may be missed. The edges' error also passes into the formation energies of charged states, and of those with a shallow or localised carrier.", "The remaining notes are on the crystal's structure and ground state.", "The gap in r²SCAN is typically 20 to 30% too narrow, by our tests."], "caution": "Some of these results are doubtful; see the notes after them.", "structure": {"cell": {"a": 7.222, "b": 3.485, "c": 13.917}, "sites": [["Sr", "4c", 0.0912, 0.25, 0.2175], ["Sr", "4c", 0.2196, 0.25, 0.9514], ["Zn", "4c", 0.1121, 0.25, 0.6248], ["O", "4c", 0.0197, 0.25, 0.4], ["O", "4c", 0.1655, 0.25, 0.7667], ["O", "4c", 0.363, 0.25, 0.5711]], "relaxed_in": "r²SCAN", "starting_structure": "a guess, made by putting other elements into another crystal's structure, and relaxing or resizing it with learned potentials"}, "values": {"host_band_gap_eV": 4.3, "stable_charges": [2, 1, 0], "further_charges_may_be_stable": true, "transition_levels": [{"charges": "+2/+1", "above_valence_band_eV": 4.19, "below_conduction_band_eV": 0.11, "kind": "shallow donor"}, {"charges": "+1/0", "above_valence_band_eV": 4.27, "below_conduction_band_eV": 0.03, "kind": "shallow donor"}], "formation_energy_with_fermi_level_at_valence_band_top_eV": {"+2": -0.04, "+1": 4.14, "0": 8.41}, "formation_energy_with_fermi_level_in_mid_gap_eV": 4.25, "growth_for_these_energies": {"favours_the_defect": "most", "chemical_potentials_from_elements_at_0_K_eV": {"Sr": -2.64}, "in_equilibrium_with": ["the phases into which the crystal would decompose, in its place", "solid SrO from the Materials Project", "solid SrZnO₂ from the Materials Project", "solid Sr₄Zn₅₁ from the Materials Project"]}, "opposite_growth": {"chemical_potentials_from_elements_at_0_K_eV": {"Sr": -4.85}, "in_equilibrium_with": ["the phases into which the crystal would decompose, in its place", "O₂ gas at 1000 K and 1 bar", "solid SrO from the Materials Project"], "adds_to_formation_energy_eV": 2.21}}, "ground_state": {"method": "r²SCAN", "program": "our DFT code", "energy_above_hull_meV_per_atom": 6, "magnetic_order": "none"}, "notes_on_the_results": {"notes": ["Aligned by the mean electrostatic potential, HSE06's valence-band top lies 0.79 eV below r²SCAN's, and its conduction-band bottom 0.22 eV above r²SCAN's, whose gap is 3.29 eV with the supercell's settings. Unless it is said below, a deep level stays put while those edges move, so its depth changes by that edge's shift.", "The level (+2/+1) is shallow: no deeper state of its electron was found by a search that began in PBEsol, and a hydrogen-like model with a calculated band mass of 0.35 free-electron masses binds it by roughly 0.11 eV. The level (+1/0) is shallow: no deeper state of its electron was found by a search that began in PBEsol, and a hydrogen-like model with a calculated band mass of 0.35 free-electron masses binds it by roughly 0.027 eV.", "At a charge of +2, it has 6 O at 2.39 to 2.81 Å and 3 Sr at 2.69 to 2.78 Å, and 3 Sr atoms have moved 0.7 Å away from it.", "These energies put the crystal 6 meV per atom above its competing phases of other formulas, which is within the functional's error, so it is taken as level with them, which narrows the chemical potentials' range or fixes them. From its element at 0 K, whatever else that would form, it costs 2.64 eV less.", "No run was made at a negative charge, since the search stops where PBEsol shows no level of the defect's own for more electrons, so such a state isn't ruled out.", "O₂ is taken as no richer than at 1000 K and 1 bar, and all else is at 0 K. With the Fermi level less than 0.02 eV above the valence-band top its energy is below zero, so it would form until it had pushed the Fermi level back."]}, "run_times": {"this_property": ["Our DFT code, r²SCAN single point (24 atoms, 30 k-points): 18 s on 4 vCPUs (AMD EPYC).", "Our DFT code, HSE06 single point (24 atoms, 24 k-points): 64 s on 16 vCPUs (AMD EPYC).", "Our DFT code, r²SCAN single point with band energies (24 atoms, 72 k-points, bands at 4 k-points): 26 s on 4 vCPUs (AMD EPYC).", "Our DFT code, r²SCAN DFPT Γ-point phonons, permittivity and Born charges with their ground state (24 atoms, 30 k-points, further k-points of its own for the field's response): 78 s on 16 vCPUs (AMD EPYC).", "pydefect, finite-size charge corrections, 5 runs: 3 to 4 s each on 4 vCPUs (AMD EPYC), summing to 16 s.", "Its runs, timed or not, include those on the perfect crystal, and any on an element, but not those behind its hull of competing phases."]}}